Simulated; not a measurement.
{"formula": "RhSeF", "space_group": "C2/m", "property": "band gap under pressure", "method": {"name": "r²SCAN+rVV10, from cells of slightly less and more volume with the shape and atoms relaxed, at 0 K", "program": "dft", "known_error": "In our tests of r²SCAN on nine mostly stiff crystals without moments, the gap's dE/d ln V was on average 1.0 eV from the measured one and its dE/dP 7 meV per GPa, though a soft crystal's error per GPa can be many times that."}, "notes": ["Its molecules, chains or layers are only weakly bound to one another, so the modulus, and any slope per GPa, is rough."], "caution": "Some of these results are doubtful; see the notes after them.", "structure": {"cell": {"a": 11.767, "b": 3.403, "c": 6.071, "beta": 124.5}, "sites": [["Rh", "4i", 0.2513, 0, 0.2438], ["Se", "4i", 0.1229, 0, 0.4379], ["F", "4i", 0.3564, 0, 0.0433]], "relaxed_in": "r²SCAN+rVV10", "starting_structure": "a calculated one, made by putting other elements into a structure from the Materials Project or the Crystallography Open Database and relaxing it with the learned potential PET-OMat"}, "values": {"gap_slope_with_pressure_meV_per_GPa": -6.0, "gap_slope_with_log_volume_eV": 0.21, "least_direct_gap_slope_with_log_volume_eV": 0.34, "hydrostatic_bulk_modulus_GPa": 35.7}, "ground_state": {"method": "r²SCAN+rVV10", "program": "dft", "energy_above_hull_meV_per_atom": 27, "band_gap_eV": 0.95, "magnetic_order": "none"}, "notes_on_the_results": {"notes": ["With 2% less and more volume (steps of 0.02 in ln V), and the shape and atoms relaxed, the pressure changes by +0.79 and −0.64 GPa, which is a bulk modulus of 35.7 GPa. Each 1% of volume changes a by 0.78%, b by 0.05% and c by 0.04%, and the angles too.", "The r²SCAN+rVV10 gap changes by −2 meV when squeezed and by +7 meV when stretched, so dE/d ln V is 0.21 eV and dE/dP is −6.0 meV per GPa. The two sides differ, so that slope is rough.", "The least direct gap changes by −5 meV when squeezed and by +8 meV when stretched, so its dE/d ln V is 0.34 eV and its dE/dP is −9.6 meV per GPa.", "A slope of under 1 eV in the volume is within the method's error, so even its sign is unsure.", "The remaining notes are on the crystal's structure and ground state.", "The crystal lies 27 meV per atom above another structure of this formula, one from OQMD in space group P3m1.", "In our tests on compounds of Rh, Ir, Pd, Pt or Au with oxygen or a halogen, so narrow a gap in r²SCAN+rVV10 was typically 45 to 65% narrower than HSE06's, which may itself be too wide."]}, "run_times": {"this_property": ["r²SCAN+rVV10 relaxation in a fixed cell, 9 runs (6 atoms, 384 k-points): from 7 s (1 step) to 20 s (5 steps) on 16 vCPUs (AMD EPYC), summing to 1.9 min.", "r²SCAN+rVV10 single point with band energies, 3 runs (6 atoms, 225 k-points): from 12 s (bands at 93 k-points) to 13 s (bands at 90 k-points) on 4 vCPUs (AMD EPYC), summing to 38 s.", "Together these used 32 vCPU-minutes."]}}